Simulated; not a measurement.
{"formula": "Ba4Si3Br2", "space_group": "P2_1/c", "property": "band gap under pressure", "method": {"name": "r²SCAN+rVV10, from cells of slightly less and more volume with the shape and atoms relaxed, at 0 K", "program": "dft", "known_error": "In our tests of r²SCAN on nine mostly stiff crystals without moments, the gap's dE/d ln V was on average 1.0 eV from the measured one and its dE/dP 7 meV per GPa, though a soft crystal's error per GPa can be many times that."}, "caution": "Some of these results are doubtful; see the notes after them.", "structure": {"cell": {"a": 15.03, "b": 8.83, "c": 8.817, "beta": 101.93}, "sites": [["Ba", "4e", 0.044, 0.2114, 0.0215], ["Ba", "4e", 0.1478, 0.558, 0.8734], ["Ba", "4e", 0.332, 0.6634, 0.2654], ["Ba", "4e", 0.3504, 0.1768, 0.1195], ["Si", "4e", 0.0884, 0.5631, 0.2409], ["Si", "4e", 0.1868, 0.5678, 0.4933], ["Si", "4e", 0.1999, 0.1321, 0.8042], ["Br", "4e", 0.3676, 0.9939, 0.4488], ["Br", "4e", 0.4925, 0.6394, 0.6335]], "relaxed_in": "r²SCAN+rVV10", "starting_structure": "a measured one from the Crystallography Open Database"}, "values": {"gap_slope_with_pressure_meV_per_GPa": -16.9, "gap_slope_with_log_volume_eV": 0.58, "least_direct_gap_slope_with_log_volume_eV": 0.63, "hydrostatic_bulk_modulus_GPa": 34.2}, "ground_state": {"method": "r²SCAN+rVV10", "program": "dft", "energy_above_hull_meV_per_atom": 0, "band_gap_eV": 0.44, "magnetic_order": "none"}, "notes_on_the_results": {"notes": ["With 2% less and more volume (steps of 0.02 in ln V), and the shape and atoms relaxed, the pressure changes by +0.72 and −0.65 GPa, which is a bulk modulus of 34.2 GPa. Each 1% of volume changes a by 0.35%, b by 0.38% and c by 0.26%, and the angles too.", "The r²SCAN+rVV10 gap changes by −11 meV when squeezed and by +12 meV when stretched, so dE/d ln V is 0.58 eV and dE/dP is −16.9 meV per GPa.", "The least direct gap changes by −12 meV when squeezed and by +13 meV when stretched, so its dE/d ln V is 0.63 eV and its dE/dP is −18.4 meV per GPa.", "A slope of under 1 eV in the volume is within the method's error, so even its sign is unsure.", "The remaining notes are on the crystal's structure and ground state.", "In r²SCAN+rVV10, a gap as narrow as this crystal's is often half the real one, or less."]}, "run_times": {"this_property": ["r²SCAN+rVV10 relaxation in a fixed cell, 7 runs (36 atoms, 36 k-points): from 20 s (1 step) to 79 s (5 steps) on 16 vCPUs (AMD EPYC), summing to 5.8 min.", "r²SCAN+rVV10 single point with band energies, 3 runs (36 atoms, 24 k-points, bands at 38 k-points): 19 to 37 s each on 16 vCPUs (AMD EPYC), summing to 84 s.", "Together these used 1.9 vCPU-hours."]}}